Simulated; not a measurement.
{"formula": "RbCrVI6", "space_group": "P312", "property": "Bader charges", "method": {"name": "r²SCAN+U+rVV10 (U = 1 eV on Cr and 1 eV on V), with Bader's analysis of the density", "program": "our DFT code", "known_error": "In our tests on over 100 crystals, our DFT code's and VASP's mean charges of an element differed by 0.01 e in the median, and by about 0.3 e at most, in perchlorates, where our DFT code's match a calculation with all the electrons."}, "notes": ["A Bader charge is not an oxidation state: in a salt it's usually smaller, and in an alloy it also counts how the atoms share the space.", "Our own script averages the atoms' charges, and gives any maximum of the density on a bond between two like atoms of a non-metal or metalloid to those atoms.", "The values leave out spin–orbit coupling.", "The remaining notes are on the crystal's structure and ground state.", "In our tests on five chlorides and bromides, the gap in r²SCAN with a U was up to 1.5 eV too narrow.", "r²SCAN+U+rVV10 can choose the wrong magnetic order, or give one to a crystal that really has none."], "caution": "The crystal's structure or ground state is in some doubt; see the notes after the results.", "values": {"mean_charges_e": {"Rb": 0.84, "Cr": 1.27, "V": 1.24, "I": -0.56}, "mean_basin_volumes_Å3": {"Rb": 30.2, "Cr": 11.8, "V": 13.1, "I": 47.5}}, "structure": {"cell": {"a": 7.204, "c": 8.077}, "sites": [["Rb", "1a", 0, 0, 0], ["Cr", "1d", "1/3", "2/3", 0.5], ["V", "1f", "2/3", "1/3", 0.5], ["I", "6l", 0.0086, 0.3668, 0.6968]], "relaxed_in": "r²SCAN+U+rVV10 (U = 1 eV on Cr and 1 eV on V)", "starting_structure": "a calculated one from the Alexandria database"}, "ground_state": {"method": "r²SCAN+U+rVV10", "program": "our DFT code", "energy_above_hull_meV_per_atom": 46, "magnetic_order": "ferromagnetic", "kind_of_order_is_decided_in_this_method": false}, "notes_on_the_results": {"notes": ["The basins leave out 6% of the cell, where the density is under 0.001 electrons per bohr³.", "The remaining notes are on the crystal's structure and ground state.", "The magnetic order is undecided, since the lowest states are too close to rank with confidence.", "The gap depends on the order: in r²SCAN+U+rVV10 and on the same k-points, another state, with opposed spins and no net moment, has a gap that is 0.06 eV wider."]}, "run_times": {"this_property": ["Our DFT code, r²SCAN+U+rVV10 single point with Bader charges (9 atoms, 150 k-points, spin-polarised): 45 s on 16 vCPUs (Intel Xeon)."]}}